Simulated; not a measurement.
{"formula": "Sc4PNS2", "space_group": "P2/m", "property": "relaxed structure and formation energy", "method": {"name": "r²SCAN", "program": "dft", "known_error": "On compounds other than oxides and halides in our tests, it missed measured formation enthalpies by 0.06 eV per atom and volumes by 1.6% on average. Its competing phases and elements may have used any of our builds. Put on one zero, their energies agreed within 0.13 meV per atom in nine of ten, but about one magnetic run in fifty ended in another state."}, "notes": ["A learned potential took the relaxation's first steps, and DFT finished it. No distortion of lower symmetry was looked for, except any that an order of spins or orbitals brings, so the crystal may be unstable against one.", "The hull is built from a list of measured and predicted phases of these elements, in the same method. Most of those were relaxed by a learned potential and then loosely by DFT, which in a few left the potential's cell as it was.", "In our tests the cohesive energies of 22 transition metals missed by 0.4 eV per atom on average, and a compound carries its elements' errors in proportion.", "The states at the Fermi level are averaged over about 0.1 eV.", "A label such as Sc1 counts that element's sites, in the structure's order.", "Our list of phases has no other structure of this formula, so none was compared."], "structure": {"cell": {"a": 6.204, "b": 3.555, "c": 6.282, "beta": 108.99}, "sites": [["Sc", "2m", 0.2815, 0, 0.7857], ["Sc", "2n", 0.2676, 0.5, 0.2231], ["P", "1a", 0, 0, 0], ["N", "1e", 0.5, 0.5, 0], ["S", "1f", 0, 0.5, 0.5], ["S", "1g", 0.5, 0, 0.5]], "relaxed_in": "r²SCAN", "before_relaxation": {"source": "a calculated one from the Alexandria database", "space_group": "P2/m", "cell": {"a": 6.218, "b": 3.561, "c": 6.304, "beta": 108.94}, "sites": [["Sc", "2m", 0.2817, 0, 0.7862], ["Sc", "2n", 0.2675, 0.5, 0.2233], ["P", "1a", 0, 0, 0], ["N", "1e", 0.5, 0.5, 0], ["S", "1f", 0, 0.5, 0.5], ["S", "1g", 0.5, 0, 0.5]]}}, "values": {"formation_energy_eV_per_atom": -1.956, "energy_above_hull_meV_per_atom": 107, "cohesive_energy_eV_per_atom": 5.73, "band_gap_eV": 0.0, "states_at_fermi_level_per_eV_per_atom": 0.34, "unenhanced_sommerfeld_coefficient_mJ_per_K2_per_mol_of_atoms": 0.8, "density_g_per_cm3": 3.66, "volume_Å3_per_atom": 16.38, "magnetic_order": "none", "dimensions_of_bonding": 3, "is_polar": false, "nearest_neighbours_Å": {"Sc–N": 2.31, "Sc–P": 2.52, "Sc–S": 2.58}, "neighbours": {"Sc1": "2 N at 2.37 Å, 1 P at 2.53 Å, 3 S (1 at 2.58 and 2 at 2.72 Å) and 7 Sc at 3.14 to 3.55 Å [ScN₂PS₃ octahedron, angles 82 to 97°]", "Sc2": "1 N at 2.31 Å, 2 P at 2.52 Å, 3 S (2 at 2.58 and 1 at 2.77 Å) and 7 Sc at 3.30 to 3.58 Å [ScNP₂S₃ octahedron, angles 84 to 95°]", "P": "6 Sc (4 at 2.52 and 2 at 2.53 Å)", "N": "6 Sc (2 at 2.31 and 4 at 2.37 Å)", "S1": "6 Sc (4 at 2.72 and 2 at 2.77 Å)", "S2": "6 Sc at 2.58 Å"}, "lowest_mixture_of_other_formulas": [{"formula": "Sc3PS2", "space_group": "Immm", "share_of_atoms": 0.75, "formation_energy_eV_per_atom": -2.025, "structure_is_from": "Alexandria"}, {"formula": "ScN", "space_group": "Fm-3m", "share_of_atoms": 0.25, "formation_energy_eV_per_atom": -2.18, "structure_is_from": "the Materials Project"}], "energy_above_that_mixture_meV_per_atom": 107}, "notes_on_the_results": {"notes": ["Through its 1 P, 2 N and 3 S, Sc1 shares edges with 12 Sc, and corners with 6 Sc (Sc–N/P/S–Sc 180°). Through its 2 P, 1 N and 3 S, Sc2 shares edges with 12 Sc, and corners with 6 Sc (Sc–N/P/S–Sc 180°).", "The formation energy is relative to hcp Sc (ferromagnetic in r²SCAN, unlike the real metal; the moments lower that metal by about 40 meV per Sc atom), black P (measured enthalpies usually start from red P or else from white P, which lies higher), N₂ molecules and orthorhombic S₈.", "No lower state came from starting with parallel spins."]}, "run_times": {"relaxation_and_ground_state": ["The learned potential PET-MAD, first guess at the structure, which DFT may not use (8 atoms): 10 s on 4 vCPUs (Intel Xeon).", "r²SCAN single point, 4 runs (8 atoms): from 12 s (80 k-points, spin-polarised) to 26 s (240 k-points, spin-polarised, light settings) on 4 vCPUs (Intel Xeon), summing to 71 s.", "r²SCAN single point (8 atoms, 686 k-points): 17 s on 16 vCPUs (Intel Xeon).", "r²SCAN relaxation (8 atoms, 300 k-points, 5 steps): 15 s on 16 vCPUs (Intel Xeon).", "r²SCAN single point with band energies (8 atoms, 336 k-points, bands at 476 k-points): 24 s on 16 vCPUs (Intel Xeon).", "Together these used 20 vCPU-minutes."]}}